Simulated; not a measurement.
{"formula": "ZnSO4·7H2O", "space_group": "P2_12_12_1", "property": "relaxed structure and ground state", "method": {"name": "r²SCAN0", "program": "dft", "in_general": "The crystal is relaxed with density functional theory in a plane-wave PAW code, using r²SCAN0, a hybrid of r²SCAN with a quarter of exact exchange, with spin. DFT starts from a learned potential's guess (PET-MAD or PET-OMat) where that lies near the starting structure, and from the starting structure too where the guess goes far. A few collinear magnetic orders are tried wherever a moment survives, and the relaxation keeps the starting symmetry unless such an order lowers it. All this is at 0 K, for perfectly ordered crystals, without zero-point energy, spin–orbit coupling, a Hubbard U or long-range dispersion forces. Here r²SCAN relaxes each crystal first and searches its magnetic orders. r²SCAN0 then relaxes it again on a coarser k-mesh, and its energy is corrected to the usual mesh by the change that r²SCAN shows between the two. In HSE06, where we tested it, that leaves an error of about 2 meV per atom in an insulator, and up to 20 in a metal. Where both functionals give a crystal no moments and a gap of over 0.15 eV, and r²SCAN shows that the coarser mesh displaces its structure, that is corrected in the same way."}, "structure": {"cell": {"a": 6.706, "b": 11.799, "c": 11.956}, "sites": [["Zn", "4a", 0.0398, 0.0817, 0.3956], ["H", "4a", -0.0096, 0.5193, 0.367], ["H", "4a", 0.0201, 0.896, 0.5266], ["H", "4a", 0.0265, 0.6364, 0.8897], ["H", "4a", 0.0482, 0.5666, 0.4833], ["H", "4a", 0.1033, 0.2681, 0.2806], ["H", "4a", 0.1286, 0.7659, 0.1961], ["H", "4a", 0.0968, 0.9039, -0.0016], ["H", "4a", 0.2246, 0.5821, 0.9392], ["H", "4a", 0.1679, 0.7797, 0.9679], ["H", "4a", 0.1997, 0.88, 0.4456], ["H", "4a", 0.19, 0.421, 0.7237], ["H", "4a", 0.1977, 0.9192, 0.7264], ["H", "4a", 0.2439, 0.5441, 0.6827], ["H", "4a", 0.2535, 0.9546, 0.2472], ["S", "4a", 0.0041, 0.221, 0.82], ["O", "4a", 0.0005, 0.242, 0.3319], ["O", "4a", 0.0158, 0.3456, 0.8222], ["O", "4a", 0.0628, 0.5014, 0.4348], ["O", "4a", 0.0684, 0.1744, 0.9271], ["O", "4a", 0.0739, 0.9201, 0.4556], ["O", "4a", 0.1087, 0.6294, 0.956], ["O", "4a", 0.1355, 0.1779, 0.7297], ["O", "4a", 0.2005, 0.6853, 0.7039], ["O", "4a", 0.1937, 0.0299, 0.2467], ["O", "4a", 0.1959, 0.8595, 0.9583], ["O", "4a", 0.2333, 0.5363, 0.1698]], "relaxed_in": "r²SCAN0", "starting_structure": "a measured one from the Crystallography Open Database", "before_relaxation": {"space_group": "P2_12_12_1", "cell": {"a": 6.772, "b": 11.728, "c": 11.973}, "sites": [["Zn", "4a", 0.0399, 0.0777, 0.3939], ["H", "4a", 0.015, 0.518, 0.374], ["H", "4a", 0.026, 0.885, 0.496], ["H", "4a", 0.038, 0.631, 0.903], ["H", "4a", 0.06, 0.568, 0.475], ["H", "4a", 0.085, 0.254, 0.271], ["H", "4a", 0.092, 0.754, 0.193], ["H", "4a", 0.122, 0.904, 0.005], ["H", "4a", 0.176, 0.585, 0.945], ["H", "4a", 0.186, 0.81, 0.965], ["H", "4a", 0.197, 0.871, 0.432], ["H", "4a", 0.21, 0.436, 0.714], ["H", "4a", 0.216, 0.912, 0.724], ["H", "4a", 0.238, 0.542, 0.695], ["H", "4a", 0.246, 0.964, 0.25], ["S", "4a", 0.0092, 0.2266, 0.817], ["O", "4a", 0.0047, 0.2392, 0.3293], ["O", "4a", 0.0171, 0.3511, 0.814], ["O", "4a", 0.0657, 0.5097, 0.4376], ["O", "4a", 0.0737, 0.1851, 0.9247], ["O", "4a", 0.0737, 0.9147, 0.4512], ["O", "4a", 0.1091, 0.627, 0.96], ["O", "4a", 0.1369, 0.1803, 0.7287], ["O", "4a", 0.1924, 0.6886, 0.7047], ["O", "4a", 0.1939, 0.0288, 0.2485], ["O", "4a", 0.2032, 0.8642, 0.964], ["O", "4a", 0.2269, 0.5318, 0.1726]]}}, "values": {"volume_Å3_per_atom": 8.76, "density_g_per_cm3": 2.02, "formation_energy_eV_per_atom": -1.212, "band_gap_eV": 7.96, "least_direct_gap_eV": 7.97, "magnetic_order": "none"}, "measured": ["The calculation began from the structure of COD 9017540 (Anderson et al., Mineralogical Magazine, 2005)."], "notes_on_the_results": {"notes": ["Relaxed ZnSO₄·7H₂O: space group P2_12_12_1, 108 atoms in the primitive cell, 8.76 Å³ per atom, 2.02 g/cm³", "Neighbours: Zn has 6 O at 2.05 to 2.15 Å [ZnO₆ octahedron, angles 86 to 95°]. H1, H2, H3, H4, H6, H7, H9, H11 and H12 have 1 O at 0.97 Å, and face 1 O at 1.76 to 1.92 Å (O–H···O 160 to 174°). H5, H8, H10, H13 and H14 have 1 O at 0.97 to 0.98 Å, and face 1 O at 1.70 to 1.74 Å (O–H···O 170 to 179°). S has 4 O (2 at 1.46, 1 at 1.47 and 1 at 1.48 Å). O1, O5, O6, O9, O10 and O11 have 2 H at 0.97 to 0.98 Å (105 to 110° apart) and 1 Zn at 2.05 to 2.15 Å. O2, O4, O7 and O8 have 1 S at 1.46 to 1.48 Å. O3 has 2 H at 0.97 Å (106° apart).", "The strongest bonds, judged by their lengths, form separate ZnO₆H₁₂, SO₄ and H₂O groups, and the shortest contact between those is H–O at 1.70 Å. Between atoms other than H it is O–O at 2.66 Å.", "DFT ends in this structure both from the starting structure and from a learned potential's guess. Those two relaxations were in r²SCAN, from whose result r²SCAN0 went on.", "Formation energy: −1.212 eV per atom, from hcp Zn (space group P6_3/mmc), H₂ molecules, orthorhombic S₈ (space group Fddd) and O₂ molecules.", "Magnetism: no moments.", "r²SCAN had relaxed the crystal to 8.80 Å³ per atom.", "Band gap (r²SCAN0): 7.96 eV, indirect, from the zone-boundary point k = (0.5, 0.5, 0) to Γ. The least direct gap is 7.97 eV, at Γ. On this structure r²SCAN's gap is 5.61 eV, and direct. Here k is in the reciprocal axes of the conventional cell."]}, "run_times": {"this_calculation": ["The learned potential PET-MAD, first guess at the structure, which DFT may not use (108 atoms): 69 s on 4 vCPUs (Intel Xeon).", "r²SCAN single point, 3 runs (108 atoms): from 26 s (12 k-points, spin-polarised) to 50 s (54 k-points) on 16 vCPUs, summing to 1.9 min.", "r²SCAN single point (108 atoms, 4 k-points): 17 s on 4 vCPUs (AMD EPYC).", "r²SCAN relaxation, 4 runs (108 atoms): from 20 s (12 k-points, 3 steps) to 58 s (12 k-points, 8 steps) on 16 vCPUs, summing to 2.8 min.", "r²SCAN0 relaxation (108 atoms, 4 k-points, 6 steps): 2.2 min on 32 vCPUs (AMD EPYC).", "r²SCAN single point with band energies, 2 runs (108 atoms, 12 k-points): 26 s (bands at 5 k-points) and 82 s (bands at 46 k-points) on 16 vCPUs (Intel Xeon).", "r²SCAN0 single point (108 atoms, 8 k-points): 41 s on 32 vCPUs (AMD EPYC).", "Together these used 3.4 vCPU-hours."]}}